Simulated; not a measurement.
{"formula": "BiPdSbO6", "space_group": "P312", "property": "infrared spectrum", "method": {"name": "r²SCAN, from the harmonic vibrations at Γ and the Born charges", "program": "dft", "known_error": "In our tests of r²SCAN on 200 measured infrared and Raman lines of 41 crystals, half of the frequencies were within 1.6% and nine in ten within 7%, soft ones worst, but no intensity was compared with a measurement."}, "notes": ["By symmetry, the optical modes are 3A1, seen in Raman spectra alone; 5A2, seen in infrared spectra alone; and 8E, seen in both Raman and infrared spectra.", "Only a few kinds of bond are examined in naming a mode's motion, so it may also stretch others.", "The lines are at their harmonic, transverse frequencies. Stability away from Γ wasn't calculated. Intensities are areas, averaged over directions and for a mole of the formula as it's written. A relative one has the largest as 100, and is null where symmetry forbids the line. Brackets give the direction of the field that is absorbed. Only the main shares of the kinetic energy are given.", "The values leave out spin–orbit coupling.", "The remaining notes are on the crystal's structure and ground state.", "In our tests on compounds of Rh, Ir, Pd, Pt or Au with oxygen or a halogen, the gap in r²SCAN was typically 30 to 50% narrower than HSE06's, which may itself be too wide.", "With spin–orbit coupling a gap in r²SCAN is usually too narrow, so it needn't be nearer the real one than the gap without."], "values": {"infrared_active_lines": 13, "strongest_line_cm-1": 502, "its_intensity_km_per_mol": 4058, "total_intensity_km_per_mol": 7874, "highest_polar_longitudinal_frequency_cm-1": 649, "lines": [{"frequency_cm-1": 100, "symmetry": "A2 (∥ c)", "relative_intensity": 10, "raman_active": false, "kinetic_energy": "Bi 55%, O 22%, Pd 20%"}, {"frequency_cm-1": 109, "symmetry": "E (⊥ c)", "relative_intensity": 10, "raman_active": true, "kinetic_energy": "Bi 61%"}, {"frequency_cm-1": 174, "symmetry": "A2 (∥ c)", "relative_intensity": 0, "raman_active": false, "kinetic_energy": "Sb 57%, O 21%, Pd 17%"}, {"frequency_cm-1": 196, "symmetry": "A2 (∥ c)", "relative_intensity": 6, "raman_active": false, "kinetic_energy": "O 79%, Pd 17%"}, {"frequency_cm-1": 227, "symmetry": "E (⊥ c)", "relative_intensity": 1, "raman_active": true, "kinetic_energy": "O 90%"}, {"frequency_cm-1": 286, "symmetry": "E (⊥ c)", "relative_intensity": 13, "raman_active": true, "kinetic_energy": "O 57%, Sb 37%"}, {"frequency_cm-1": 318, "symmetry": "E (⊥ c)", "relative_intensity": 0, "raman_active": true, "kinetic_energy": "O 53%, Pd 33%"}, {"frequency_cm-1": 331, "symmetry": "A1", "relative_intensity": null, "raman_active": true, "kinetic_energy": "O 100%"}, {"frequency_cm-1": 489, "symmetry": "E (⊥ c)", "relative_intensity": 0, "raman_active": true, "kinetic_energy": "O 100%", "motion": "stretches Sb–O"}, {"frequency_cm-1": 502, "symmetry": "E (⊥ c)", "relative_intensity": 100, "raman_active": true, "kinetic_energy": "O 76%, Pd 22%", "motion": "stretches Pd–O"}, {"frequency_cm-1": 532, "symmetry": "A2 (∥ c)", "relative_intensity": 39, "raman_active": false, "kinetic_energy": "O 72%", "motion": "stretches Sb–O"}, {"frequency_cm-1": 539, "symmetry": "A2 (∥ c)", "relative_intensity": 5, "raman_active": false, "kinetic_energy": "O 88%", "motion": "stretches Pd–O"}, {"frequency_cm-1": 552, "symmetry": "E (⊥ c)", "relative_intensity": 5, "raman_active": true, "kinetic_energy": "O 97%", "motion": "stretches Pd–O"}, {"frequency_cm-1": 579, "symmetry": "A1", "relative_intensity": null, "raman_active": true, "kinetic_energy": "O 100%", "motion": "stretches Pd–O"}, {"frequency_cm-1": 633, "symmetry": "E (⊥ c)", "relative_intensity": 2, "raman_active": true, "kinetic_energy": "O 95%", "motion": "stretches Sb–O"}, {"frequency_cm-1": 648, "symmetry": "A1", "relative_intensity": null, "raman_active": true, "kinetic_energy": "O 100%", "motion": "stretches Sb–O"}]}, "structure": {"cell": {"a": 5.238, "c": 4.995}, "sites": [["Bi", "1a", 0, 0, 0], ["Pd", "1d", "1/3", "2/3", 0.5], ["Sb", "1f", "2/3", "1/3", 0.5], ["O", "6l", -0.001, 0.364, 0.2809]], "relaxed_in": "r²SCAN", "starting_structure": "a calculated one, made by putting other elements into a structure from the Materials Project or the Crystallography Open Database and relaxing it with the learned potential PET-OMat"}, "ground_state": {"method": "r²SCAN", "program": "dft", "energy_above_hull_meV_per_atom": 0, "magnetic_order": "none"}, "notes_on_the_results": {"notes": ["The Born charges, as means over directions and each element's atoms, are 5.58 for Bi, 2.76 for Pd, 4.78 for Sb and −2.19 for O. A line's dipole needn't follow from the mean Born charges, since their principal values run from 3.01 to 5.66 for Sb and from −3.58 to −0.82 for O."]}, "run_times": {"this_property": ["r²SCAN DFPT Γ-point phonons, permittivity and Born charges with their ground state (9 atoms, 150 k-points, further k-points of its own for the field's response): 29 s on 16 vCPUs (AMD EPYC)."]}}